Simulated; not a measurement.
{"formula": "Cs3BP2", "space_group": "C2/c", "property": "vacancy", "of": {"defect": "P vacancy", "charge": 0}, "method": {"name": "r²SCAN+rVV10 supercell, relaxed in a fixed cell", "program": "dft", "known_error": "In 25 pure metals the vacancy's energy was 0.3 eV from the measured one on average and up to 1.1 eV off, and five vacancies other than O's in compounds with a gap were 0.2 to 1.1 eV too low; no alloy or metallic compound was checked, and of magnetic compounds only two oxides, whose O vacancies were 0.3 and 0.9 eV too high."}, "notes": ["It is in a supercell of 60 atoms that repeats every 13.3 Å.", "In the compound the chemical potential of P is at most its element's, and wherever it is lower, the vacancy costs less by as much.", "Only the neutral defect was calculated, though in a crystal with a gap a charged one may cost less.", "The remaining notes are on the crystal's structure and ground state.", "The gap in r²SCAN+rVV10 is typically 20 to 30% too narrow, by our tests."], "structure": {"cell": {"a": 9.76, "b": 9.581, "c": 9.824, "beta": 109.77}, "sites": [["Cs", "4e", 0, 0.1593, 0.25], ["Cs", "8f", 0.2032, 0.4495, 0.9823], ["B", "4e", 0, 0.788, 0.25], ["P", "8f", 0.1188, 0.2142, 0.6481]], "relaxed_in": "r²SCAN+rVV10", "starting_structure": "a measured one from the Crystallography Open Database"}, "values": {"formation_energy_with_its_atom_put_in_its_element_eV": 3.79, "the_same_with_no_atom_moved_eV": 4.05, "element_as": "black P (space group Cmce; measured enthalpies usually start from red P or else from white P, which lies higher)", "change_of_net_moment_muB": 1.0}, "ground_state": {"method": "r²SCAN+rVV10", "program": "dft", "energy_above_hull_meV_per_atom": 0, "magnetic_order": "none"}, "notes_on_the_results": {"notes": ["Relaxing moves the nearest atom, B, by 0.56 Å inwards.", "The crystal's gap in r²SCAN+rVV10 is 2.06 eV, and the vacancy leaves 1.0 electrons in levels about 0.2 eV under the conduction band. Further filled levels lie up to about 0.1 eV above the valence band. In so small a cell, the vacancy's energy can lie 0.5 eV from a lone one's.", "A learned potential (PET-OMat) gave DFT its first guess, and found no other low minimum by pushing the atoms around this vacancy. From the undistorted crystal, DFT reached the same energy."]}, "run_times": {"this_property": ["The learned potential PET-OMat, relaxations of a supercell with a vacancy (59 atoms, 1 defect position): 1.8 min on 16 vCPUs (AMD EPYC).", "r²SCAN+rVV10 relaxation in a fixed cell, 5 runs (4 k-points): from 25 s (59 atoms, 6 steps) to 79 s (59 atoms, spin-polarised, 5 steps) on 16 vCPUs (AMD EPYC), summing to 3.6 min.", "r²SCAN+rVV10 single point, 6 runs (59 atoms, spin-polarised): from 32 s (4 k-points) to 83 s (8 k-points) on 16 vCPUs (AMD EPYC), summing to 4.6 min.", "r²SCAN+rVV10 single point, 2 runs (12 atoms): 11 s (20 k-points) and 15 s (40 k-points) on 4 vCPUs (AMD EPYC).", "Together these used 2.7 vCPU-hours.", "Its runs, timed or not, include those on the perfect crystal, but not any shared ones behind its element's energy."]}}